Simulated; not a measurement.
{"formula": "LiBi2PaO6", "space_group": "P2_1/c", "property": "relaxed structure and formation energy", "method": {"name": "r²SCAN", "program": "dft", "known_error": "On compounds of Pa to Cm in our tests, with or without rVV10, it missed over 50 measured formation enthalpies by 0.07 to 0.08 eV per atom and 147 volumes by 2.2% on average. Its competing phases and elements may have used any of our builds. Put on one zero, their energies agreed within 0.13 meV per atom in nine of ten, but about one magnetic run in fifty ended in another state."}, "notes": ["The values with spin–orbit coupling rest on a further run, with no atom moved. All the others leave it out. With Pa to Cm we haven't tested the coupling's effect on the formation energy against measurement, and it can differ much between functionals and between programs.", "The hull is built from a list of measured and predicted phases of these elements, in the same method. Most of those were relaxed by a learned potential and then loosely by DFT, which in a few left the potential's cell as it was.", "In our tests the cohesive energies of Th to Cm missed by up to 1 eV per atom.", "Without spin–orbit coupling, which lowers free atoms of Tl, Pb, Bi and Po, the cohesive energy is too high.", "A label such as O1 counts that element's sites, in the structure's order.", "The formation energy is relative to bcc Li, rhombohedral Bi, tetragonal Pa and O₂ molecules.", "Our list of phases has no other structure of this formula, so none was compared.", "Few compounds of Pa have been made, so a missing competing phase is likelier than usual.", "Protactinium has no stable isotope, so this crystal is radioactive.", "Where empty 5f levels set the gap, that in r²SCAN can be far narrower than a hybrid functional's, and we haven't tested it against measurement.", "With spin–orbit coupling a gap in r²SCAN is usually too narrow, so it needn't be nearer the real one than the gap without."], "values": {"formation_energy_eV_per_atom": -2.264, "energy_above_hull_meV_per_atom": 85, "cohesive_energy_eV_per_atom": 5.22, "band_gap_eV": 3.34, "gap_is_direct": false, "least_direct_gap_eV": 3.39, "density_g_per_cm3": 7.91, "volume_Å3_per_atom": 15.78, "magnetic_order": "none", "formation_energy_with_spin_orbit_eV_per_atom": -2.188, "band_gap_with_spin_orbit_eV": 3.06, "least_direct_gap_with_spin_orbit_eV": 3.15, "dimensions_of_bonding": 3, "is_polar": false, "nearest_neighbours_Å": {"Li–O": 1.92, "Bi–O": 2.09, "Pa–O": 2.16}, "neighbours": {"Li": "4 O (2 at 1.92 and 2 at 2.46 Å, the nearest two 180° apart) [LiO₄ square, uneven bonds, angles 83 to 97°]", "Bi": "6 O (3 at 2.09 to 2.24 and 3 at 2.64 to 2.95 Å)", "Pa": "6 O (4 at 2.16 and 2 at 2.25 Å) [PaO₆ octahedron, angles 82 to 98°]", "O1": "1 Li at 1.92 Å, 1 Pa at 2.16 Å and 2 Bi at 2.24 and 2.95 Å", "O2": "2 Bi at 2.09 and 2.69 Å and 1 Pa at 2.16 Å", "O3": "2 Bi at 2.17 and 2.64 Å, 1 Pa at 2.25 Å and 1 Li at 2.46 Å"}, "shortest_distances_of_other_pairs_Å": {"Li–Bi": 3.25, "Bi–Pa": 3.59, "Li–Pa": 3.91}, "lowest_mixture_of_other_formulas": [{"formula": "Bi2O3", "space_group": "P2_1/c", "share_of_atoms": 0.5, "formation_energy_eV_per_atom": -1.284, "structure_is_from": "the Materials Project"}, {"formula": "LiPaO3", "space_group": "Cmcm", "share_of_atoms": 0.5, "formation_energy_eV_per_atom": -3.414, "structure_is_from": "our own calculations"}], "energy_above_that_mixture_meV_per_atom": 85}, "structure": {"cell": {"a": 5.931, "b": 5.081, "c": 12.038, "beta": 119.55}, "sites": [["Li", "2a", 0, 0, 0], ["Bi", "4e", 0.1985, 0.0023, 0.6954], ["Pa", "2d", 0.5, 0, 0.5], ["O", "4e", 0.1509, 0.7109, 0.9569], ["O", "4e", 0.2377, 0.2162, 0.3301], ["O", "4e", 0.4004, 0.2465, 0.6248]], "relaxed_in": "r²SCAN", "before_relaxation": {"source": "a calculated one from the Alexandria database", "space_group": "P2_1/c", "cell": {"a": 5.919, "b": 5.395, "c": 11.786, "beta": 120.06}, "sites": [["Li", "2a", 0, 0, 0], ["Bi", "4e", 0.2004, 0.0034, 0.6995], ["Pa", "2d", 0.5, 0, 0.5], ["O", "4e", 0.1696, 0.7042, 0.9829], ["O", "4e", 0.2008, 0.2199, 0.3377], ["O", "4e", 0.4541, 0.2336, 0.6448]]}}, "notes_on_the_results": {"notes": ["DFT reaches this structure both by itself and after a learned potential has taken the relaxation's first steps. No distortion of lower symmetry was looked for, except any that an order of spins or orbitals brings, so the crystal may be unstable against one.", "Through its 4 O, Li shares edges with 2 Bi, and corners with 4 Bi and 4 Pa. Through its 6 O, Bi shares edges with 1 Li, 1 Bi and 2 Pa, and corners with 2 Li, 4 Bi (Bi–O–Bi 114 to 117°) and 2 Pa. Through its 6 O, Pa shares edges with 4 Bi, and corners with 4 Li and 4 Bi.", "No moments survive from a start with parallel spins.", "The band gap is indirect, from the zone-boundary point k = (0.5, 0.5, −0.5) to the zone-boundary point k = (0, 0.5, 0.5). The least direct gap lies at the zone-boundary point k = (0.5, 0.5, −0.5). Here k is in the reciprocal axes of the conventional cell."]}, "run_times": {"relaxation_and_ground_state": ["The learned potential PET-MAD, first guess at the structure, which DFT may not use (20 atoms): 12 s on 4 vCPUs (Intel Xeon).", "r²SCAN single point, 3 runs (20 atoms): from 16 s (24 k-points) to 33 s (36 k-points, spin-polarised) on 4 vCPUs (Intel Xeon), summing to 68 s.", "r²SCAN single point (20 atoms, 120 k-points): 19 s on 16 vCPUs (Intel Xeon).", "r²SCAN relaxation, 2 runs (20 atoms): 7 s (24 k-points, 2 steps) and 25 s (36 k-points, 8 steps) on 16 vCPUs (Intel Xeon).", "r²SCAN relaxation (20 atoms, 18 k-points, 7 steps): 32 s on 4 vCPUs (Intel Xeon).", "r²SCAN single point with band energies, 2 runs (20 atoms, 36 k-points): 10 s (bands at 36 k-points) and 17 s (bands at 73 k-points) on 16 vCPUs (Intel Xeon).", "r²SCAN+SOC single point with band energies, 2 runs (20 atoms, 24 k-points): 17 s (bands at 13 k-points) and 24 s (with a search for the band edges over many further k-points) on 16 vCPUs (Intel Xeon).", "Together these used 39 vCPU-minutes."]}}